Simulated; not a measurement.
{"formula": "CuNpF6", "space_group": "P-1", "property": "magnetic ground state among collinear orders", "method": {"name": "r²SCAN+U (U = 1 eV on Np)", "program": "dft", "known_error": "Our tests don't give its error for the magnetic order of a compound of Np or Pu, and it can choose the wrong order, or give one to a crystal that really has none."}, "notes": ["The moments are spins alone, and a site's is that within a sphere whose radius is about 0.4 of its atom's shortest bond.", "A label such as F1 counts that element's sites, in the structure's order.", "The values with spin–orbit coupling rest on a further run, with no atom moved and the spins started along c. All the others leave it out. A small change in an actinide's spin doesn't show that the coupling matters little.", "The moments on neptunium are the spins alone, without the orbital moment, which opposes the spin and is usually as large or larger. The real moments on neptunium, and their order, may be quite different, or they may vanish."], "caution": "Some of these results are doubtful; see the notes after them.", "values": {"magnetic_order": "ferrimagnetic", "kind_of_order_is_decided_in_this_method": true, "net_moment_μB_per_formula_unit": 2.0, "magnetisation_T": 0.2, "site_moments_μB": {"Cu": -0.79, "Np": 2.53, "F1": -0.05, "F2": -0.05}, "with_spin_orbit": {"sizes_of_spin_moments_μB": {"Cu": 0.78, "Np": 2.4}, "net_spin_moment_μB_per_formula_unit": 1.88}, "without_it_on_the_same_k_points": {"sizes_of_spin_moments_μB": {"Cu": 0.79, "Np": 2.53}, "net_spin_moment_μB_per_formula_unit": 2.0}, "list_of_orders": [{"order": "the ground state's order (spins opposed in all of the Cu–Np pairs at 3.85 Å, all at 4.06 Å and none of the Cu–Cu pairs at 5.15 Å)", "energy_meV_per_magnetic_atom": 0}, {"order": "spins opposed in all of the Cu–Np pairs at 3.85 Å, none at 4.06 Å and all of the Cu–Cu pairs at 5.15 Å", "energy_meV_per_magnetic_atom": 1.5}, {"order": "spins opposed in half of the Cu–Np pairs at 3.85 Å, all at 4.06 Å and none of the Cu–Cu pairs at 5.15 Å", "energy_meV_per_magnetic_atom": 3.0}]}, "structure": {"cell": {"a": 5.147, "b": 5.229, "c": 5.663, "alpha": 89.81, "beta": 64.19, "gamma": 63.02}, "sites": [["Cu", "1a", 0, 0, 0], ["Np", "1g", 0, 0.5, 0.5], ["F", "2i", 0.1293, 0.0993, 0.2411], ["F", "2i", 0.1464, 0.2293, 0.7678], ["F", "2i", 0.4993, 0.6, 0.7442]], "relaxed_in": "r²SCAN+U (U = 1 eV on Np)", "starting_structure": "a calculated one from the Open Quantum Materials Database"}, "ground_state": {"method": "r²SCAN+U", "program": "dft", "energy_above_hull_meV_per_atom": 56}, "notes_on_the_results": {"notes": ["By their coarse meshes of k-points, the list's energies can be several meV off.", "The crystal's relaxation began in space group R-3 with 8 atoms in the primitive cell, and didn't keep that symmetry.", "Spins are opposed in all of the Cu–Np pairs at 3.85 Å and in all at 4.06 Å.", "This is the lowest state found from 13 collinear starts. The list's distances and energies, per Cu or Np atom, are from rougher runs with fewer k-points, on the structure relaxed from parallel spins. Some spins of a parallel start turned over by themselves, so there is no relaxed parallel state to compare with. The list leaves out further states, from +3.1 up.", "The electrons with a U may settle in several states, and this is the lowest that a search found in this cell.", "The crystal has moments on Cu, which has no U, and in our tests on such compounds the gap in r²SCAN+U was typically a third of HSE06's."]}}